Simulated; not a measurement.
{"formula": "ZrIrIn", "space_group": "P-62m", "property": "electric field gradients and quadrupole couplings", "method": {"name": "r²SCAN", "program": "dft", "known_error": "These runs use the DFT code's usual PAW data, as the ground state did."}, "notes": ["The gradients are for atoms at rest. Vzz is the tensor's principal value of largest size. A coupling is the size of eQVzz/h, for the isotope's tabulated quadrupole moment Q (Stone, IAEA, INDC(NDS)-0833, 2021). A site's number counts its element's sites in the structure's order.", "Spin–orbit coupling is left out, which can move the gradients at and beside Ir and In. In our tests it moved some heavy elements' by next to nothing, and Bi's in Bi₂Se₃ by over half.", "The gradients are those of the magnetic state, whose order, uneven filling of the orbitals or slight distortion can give a site a gradient or an asymmetry that the structure's symmetry forbids. Where it makes a site's atoms differ, the largest is given. An NQR line leaves out the hyperfine field of that order, which would split it."], "caution": "Some of these results are doubtful; see the notes after them.", "structure": {"cell": {"a": 7.683, "c": 3.324}, "sites": [["Zr", "3f", 0.3903, 0, 0], ["Ir", "1a", 0, 0, 0], ["Ir", "2d", "1/3", "2/3", 0.5], ["In", "3g", 0.7216, 0, 0.5]], "relaxed_in": "r²SCAN", "starting_structure": "a guess, made by putting other elements into a known structure and scaling its cell"}, "values": {"sites": {"Zr": {"Vzz_1e21_V_per_m2": -3.93, "asymmetry": 0.69, "isotope": "91Zr", "quadrupole_coupling_size_MHz": 16.7, "highest_NQR_line_MHz": 4.66}, "Ir1": {"Vzz_1e21_V_per_m2": 36.8, "asymmetry": 0.0, "Vzz_axis": "along c", "isotope": "191Ir", "quadrupole_coupling_size_MHz": 726, "highest_NQR_line_MHz": 363}, "Ir2": {"Vzz_1e21_V_per_m2": 37.7, "asymmetry": 0.0, "Vzz_axis": "along c", "isotope": "191Ir", "quadrupole_coupling_size_MHz": 745, "highest_NQR_line_MHz": 372}, "In": {"Vzz_1e21_V_per_m2": 9.9, "asymmetry": 0.34, "isotope": "115In", "quadrupole_coupling_size_MHz": 185, "highest_NQR_line_MHz": 30.5}}}, "ground_state": {"method": "r²SCAN", "program": "dft", "energy_above_hull_meV_per_atom": 4, "magnetic_order": "ferromagnetic", "kind_of_order_is_decided_in_this_method": false}, "notes_on_the_results": {"notes": ["By Löwdin's projections in the DFT code, Ir1's d orbitals hold 8.12 electrons, and dxy + dx²−y² − (dxz + dyz)/2 − dz² is +0.09, with z along the axis of Vzz; Ir2's d orbitals hold 8.02 electrons, and dxy + dx²−y² − (dxz + dyz)/2 − dz² is +0.10, with z along the axis of Vzz. These counts move charge from anions to cations, so they compare only between sites with like neighbours, and to about 0.03 electron. A positive imbalance makes Vzz more positive, but uneven p orbitals, which aren't counted, often outweigh it.", "The gradient at Ir1 and Ir2 is less sure than the known error says.", "At Zr and In, a coarser mesh of k-points may change the gradient by up to a quarter, or by 0.04 × 10²¹ V/m² where it is small.", "The remaining notes are on the crystal's structure and ground state.", "The crystal's relaxation moved far from the starting structure.", "The magnetic order is undecided, since the lowest states are too close to rank with confidence. DFT often gives a metal weak moments that the real one lacks, so this one's may not be real.", "Spin–orbit coupling takes the ground state's density of states at the Fermi level from 0.29 to 0.22 per eV per atom."]}, "run_times": {"this_property": ["r²SCAN single point with electric field gradients (9 atoms, 3,025 k-points, spin-polarised): 2.0 min on 16 vCPUs (Intel Xeon).", "r²SCAN single point with electric field gradients on a coarser k-mesh as a check (9 atoms, 1,539 k-points, spin-polarised): 2.0 min on 4 vCPUs (Intel Xeon).", "r²SCAN single point (9 atoms, 720 k-points, spin-polarised): 3.7 min on 4 vCPUs (Intel Xeon).", "Together these used 55 vCPU-minutes."]}}